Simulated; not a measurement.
{"material": "amorphous SiO₂/largely crystalline HfO₂ with an oxide layer of 75% Ti and 25% Yb", "family": "dipole layers between amorphous silica and largely crystalline hafnia", "design": {"dopant": "Ti", "codopant": "Yb", "share": 25}, "added_cations_1e14_per_cm2": {"Ti": 5.44, "Yb": 1.81}, "method": "Learned potentials made this structure. NEP89 quenched the two films, and PET-MAD relaxed them, and then, with every mass set to 25 u, melted the middle of the stack at 5000 K, held it at 3200 K for 4.5 ps, cooled it to 1400 K in 9 ps and then to 100 K, and relaxed it. r²SCAN in VASP at 420 eV (PAW, Γ point, dipole correction) then relaxed it for up to 12 steps, towards 0.12 eV/Å. Atoms tagged 0 stayed where the potentials put them, and those tagged 2 moved as one body. A threshold shift is the vacuum step of a blank, which is the same stack with a layer of HfO₂, less this stack's. The learned potential is poor for open 4f shells, so it melted Lu in place of Yb, and only the DFT relaxation tells the two apart. There Yb is trivalent, with its 4f electrons held in the core, so their levels are left out of the gap. Our DFT code has no PAW file of Eu, Gd or Yb with 4f in the core, so VASP calculated these cells. The undoped ones are our DFT code's.", "check_against_measurements": "This method missed its check: for six elements, differences between mean shifts were 0.32 V off, where 0.25 was allowed and predicting no change gives 0.44. That supports a large change's direction, and not its size. The other quantities are unchecked. Measured with Ti alone, in other stacks: about +0.25 V for 1 nm of its oxide (Maeng et al., Applied Physics Letters 96, 082905, 2010). No measured shift was compared for Yb.", "limits": "There is no silicon channel, gate metal or fixed charge, and the layer was put at the interface by hand. The potentials have no explicit long-range electrostatics. PET-MAD's energies favour large dipoles more than r²SCAN's do, so it probably exaggerates differences between layers. The slab's free faces can set its gap. The melt's height is fixed by an assumed volume for each oxide, which the added thickness mostly repeats.", "note": "This is one small glass. Its step scatters from glass to glass by 0.6 to 1.2 V, depending on the layer, so only the mean of many is a prediction. A state's shares are of its weight inside VASP's PAW spheres, and another division would give other shares.", "zero_of_the_shifts": "The blank only adds HfO₂ to HfO₂, which should shift nothing, yet its vacuum step lies 0.26 ± 0.05 V from that of the stack with no layer, for an unknown cause. So the zero of these shifts is unsure by about that much, and those from the blank were mostly more negative than the measured ones. This layer's mean shift is negative from the blank and positive from the stack with no layer, so the calculation doesn't show which way it moves a threshold.", "threshold_shift_of_all_cells_V": {"mean": -0.087, "standard_error": 0.07, "cells": 126, "mean_from_the_stack_with_no_layer": 0.182}, "r2SCAN": {"vacuum_step_hafnia_less_silica_eV": -1.551, "slab_gap_eV": 2.901, "highest_filled_state_shares": {"O": 0.93, "Si": 0.0, "Hf": 0.01, "Ti": 0.03, "Yb": 0.02}, "lowest_empty_state_shares": {"O": 0.09, "Si": 0.0, "Hf": 0.02, "Ti": 0.88, "Yb": 0.0}, "threshold_shift_V": -0.226, "largest_force_left_eV_per_angstrom": 0.092, "dopants": {"Ti": {"effective_coordination_number": 4.69, "oxygen_bond_angstrom": 1.916, "share_of_its_oxygens_on_Si": 0.28, "share_of_its_oxygens_on_Hf": 0.68}, "Yb": {"effective_coordination_number": 5.58, "oxygen_bond_angstrom": 2.254, "share_of_its_oxygens_on_Si": 0.5, "share_of_its_oxygens_on_Hf": 0.5}}, "Si_O_Si_bridges": 40, "oxygens_on_one_Si": 16, "O_O_bonds": 0}, "structure_from_the_learned_potentials": {"cell_angstrom": [10.5, 10.5, 29.0], "elements": "O O Si O Si Si Si O O O O Si O O O O O O O Si O Si O Si O Si Si O O Si O Si O O O O O Si O O Si O Si Si O O Si O O O O Si Si O O O Si O Si O O O O O O O O Si O Si Si O O O O O Hf O O Hf Hf Hf O O Hf O O O O O Hf O O Hf Hf Hf Hf O O O O O Hf O Hf O O O Hf O O O O O O O Hf Hf Hf Hf Hf O Hf Hf O O O O O O Hf O O Hf O O O Hf O O Hf O O O Ti O O Ti Yb O O Ti O Yb Ti O O Ti Ti O O O O O O O O", "tags": "10101110010010010110101010010010010000111011101000000100111001110110001011212111111121122221121212111121122121122222111111212111111121111221111111111111111111111111111", "positions_angstrom": [[3.482, 1.393, 9.898], [4.858, 1.587, 7.474], [4.812, 6.671, 9.382], [4.294, 5.002, 6.552], [9.938, 1.214, 10.804], [2.478, 1.983, 11.061], [2.373, 8.429, 13.778], [9.667, 4.363, 5.956], [8.791, 8.791, 8.1], [5.662, 4.316, 12.664], [9.619, 6.216, 7.62], [8.195, 3.984, 6.577], [4.012, 5.51, 10.183], [8.882, 0.385, 5.005], [7.023, 5.058, 6.221], [9.66, 2.717, 10.276], [2.601, 3.229, 5.74], [6.698, 5.493, 14.923], [7.164, 3.53, 10.559], [2.325, 1.642, 5.841], [10.341, 8.11, 16.181], [7.65, 1.052, 5.851], [10.152, 5.948, 12.302], [9.894, 7.629, 8.356], [5.127, 9.844, 12.131], [5.708, 5.776, 6.809], [1.197, 8.036, 6.08], [3.392, 7.96, 12.566], [0.794, 8.129, 7.678], [0.125, 5.529, 6.526], [5.244, 7.734, 10.531], [8.999, 10.402, 8.105], [2.305, 1.253, 7.444], [3.057, 4.946, 12.643], [0.942, 1.291, 5.098], [7.701, 0.554, 7.403], [5.988, 5.991, 8.396], [3.509, 1.893, 8.351], [6.306, 1.772, 12.376], [5.903, 7.32, 13.031], [2.719, 4.999, 11.012], [0.524, 9.231, 5.228], [4.929, 8.209, 12.063], [5.779, 0.436, 13.131], [3.096, 4.728, 19.304], [8.339, 3.732, 8.174], [9.734, 9.609, 16.37], [3.242, 3.494, 8.36], [4.696, 9.592, 6.917], [5.389, 7.23, 6.147], [7.774, 2.646, 5.798], [4.857, 0.524, 6.216], [4.173, 8.086, 6.825], [9.271, 5.169, 10.091], [3.883, 7.493, 8.318], [3.593, 0.827, 5.232], [8.566, 3.777, 9.759], [1.253, 9.437, 13.275], [10.395, 6.139, 10.727], [1.544, 5.079, 7.186], [6.196, 0.616, 5.317], [1.095, 1.107, 10.989], [2.225, 3.514, 10.656], [10.078, 7.524, 9.96], [0.556, 6.672, 5.459], [9.302, 0.285, 9.64], [1.486, 5.922, 10.531], [10.387, 0.167, 5.585], [2.803, 8.039, 5.964], [2.924, 4.26, 6.955], [6.806, 3.306, 12.133], [10.269, 0.291, 7.195], [5.046, 2.741, 20.682], [8.509, 1.064, 21.174], [6.099, 4.485, 22.171], [7.54, 2.698, 19.451], [1.824, 6.232, 23.148], [5.011, 6.226, 20.762], [7.589, 4.443, 17.617], [1.455, 6.299, 19.489], [0.577, 6.289, 15.832], [1.987, 9.68, 19.29], [3.064, 0.996, 19.475], [8.566, 7.851, 21.168], [9.509, 0.983, 22.926], [7.3, 7.104, 16.992], [2.595, 9.726, 21.294], [6.097, 0.985, 22.179], [8.295, 2.733, 23.273], [3.153, 7.983, 23.11], [6.987, 6.238, 21.553], [2.997, 7.898, 19.492], [4.572, 6.627, 17.61], [1.824, 9.729, 23.152], [4.074, 7.979, 21.265], [6.987, 2.734, 21.554], [1.55, 2.455, 19.491], [8.293, 6.227, 23.268], [5.209, 4.129, 17.796], [5.052, 1.42, 17.077], [9.593, 2.95, 14.918], [6.969, 2.639, 15.864], [9.511, 4.484, 22.913], [0.488, 8.222, 19.653], [3.508, 0.591, 15.973], [3.149, 0.981, 23.099], [0.072, 2.725, 22.21], [2.916, 1.984, 12.639], [6.987, 9.735, 21.556], [8.531, 4.499, 21.078], [2.502, 6.202, 21.299], [8.292, 9.729, 23.279], [0.071, 6.231, 22.212], [0.071, 9.729, 22.221], [6.096, 7.985, 22.18], [0.784, 4.478, 23.986], [4.053, 4.492, 21.215], [4.102, 0.978, 21.263], [6.688, 0.495, 15.877], [9.224, 4.297, 19.03], [0.486, 2.743, 16.332], [3.203, 9.273, 14.965], [9.509, 7.983, 22.922], [8.98, 8.004, 19.174], [3.151, 4.485, 23.098], [9.64, 9.706, 18.014], [0.514, 0.701, 19.687], [1.816, 7.084, 14.524], [4.638, 7.11, 15.155], [2.201, 2.898, 17.605], [8.213, 4.269, 15.67], [5.05, 9.728, 20.714], [0.784, 0.983, 23.995], [8.9, 0.845, 19.15], [7.744, 9.663, 19.672], [1.882, 6.196, 17.45], [10.038, 2.458, 18.249], [1.823, 2.73, 23.146], [0.783, 7.978, 23.993], [9.848, 6.214, 18.866], [3.312, 4.664, 17.265], [7.263, 6.464, 19.491], [0.617, 4.294, 19.8], [2.561, 2.77, 21.272], [6.412, 2.692, 17.728], [4.925, 0.907, 14.49], [1.608, 4.355, 15.468], [4.086, 8.14, 16.503], [6.803, 7.922, 14.994], [6.926, 10.137, 13.959], [7.578, 1.017, 17.62], [2.571, 3.584, 13.859], [9.476, 5.614, 14.667], [0.64, 0.867, 13.521], [5.141, 5.47, 13.995], [5.502, 9.294, 16.345], [8.195, 9.523, 15.864], [6.336, 5.999, 17.955], [9.829, 4.433, 13.254], [0.846, 3.405, 13.119], [2.867, 9.694, 17.387], [9.988, 4.556, 16.91], [8.158, 3.756, 12.953], [2.129, 1.827, 15.15], [10.494, 0.444, 15.8], [4.057, 4.355, 15.053], [9.448, 0.934, 12.29]]}, "structure_after_r2SCAN": {"cell_angstrom": [10.5, 10.5, 29.0], "elements": "O O Si O Si Si Si O O O O Si O O O O O O O Si O Si O Si O Si Si O O Si O Si O O O O O Si O O Si O Si Si O O Si O O O O Si Si O O O Si O Si O O O O O O O O Si O Si Si O O O O O Hf O O Hf Hf Hf O O Hf O O O O O Hf O O Hf Hf Hf Hf O O O O O Hf O Hf O O O Hf O O O O O O O Hf Hf Hf Hf Hf O Hf Hf O O O O O O Hf O O Hf O O O Hf O O Hf O O O Ti O O Ti Yb O O Ti O Yb Ti O O Ti Ti O O O O O O O O", "tags": "10101110010010010110101010010010010000111011101000000100111001110110001011212111111121122221121212111121122121122222111111212111111121111221111111111111111111111111111", "positions_angstrom": [[3.492, 1.383, 9.889], [4.858, 1.587, 7.474], [4.822, 6.668, 9.371], [4.294, 5.002, 6.552], [9.973, 1.2, 10.795], [2.508, 1.989, 11.051], [2.4, 8.393, 13.721], [9.667, 4.363, 5.956], [8.791, 8.791, 8.1], [5.697, 4.317, 12.614], [9.619, 6.216, 7.62], [8.195, 3.984, 6.577], [4.04, 5.493, 10.166], [8.882, 0.385, 5.005], [7.023, 5.058, 6.221], [9.724, 2.708, 10.263], [2.601, 3.229, 5.74], [6.766, 5.457, 14.921], [7.261, 3.527, 10.593], [2.325, 1.642, 5.841], [10.397, 7.974, 16.115], [7.65, 1.052, 5.851], [10.175, 5.969, 12.277], [9.894, 7.629, 8.356], [5.134, 9.83, 12.064], [5.708, 5.776, 6.809], [1.197, 8.036, 6.08], [3.416, 7.935, 12.504], [0.794, 8.129, 7.678], [0.125, 5.529, 6.526], [5.285, 7.72, 10.506], [8.999, 10.402, 8.105], [2.305, 1.253, 7.444], [3.104, 4.936, 12.625], [0.942, 1.291, 5.098], [7.701, 0.554, 7.403], [5.988, 5.991, 8.396], [3.509, 1.893, 8.351], [6.329, 1.756, 12.352], [5.944, 7.326, 13.006], [2.752, 4.996, 11.001], [0.524, 9.231, 5.228], [4.959, 8.194, 12.027], [5.802, 0.401, 13.064], [3.188, 4.622, 19.175], [8.339, 3.732, 8.174], [9.798, 9.478, 16.275], [3.242, 3.494, 8.36], [4.696, 9.592, 6.917], [5.389, 7.23, 6.147], [7.774, 2.646, 5.798], [4.857, 0.524, 6.216], [4.173, 8.086, 6.825], [9.36, 5.146, 10.071], [3.883, 7.493, 8.318], [3.593, 0.827, 5.232], [8.627, 3.768, 9.744], [1.29, 9.435, 13.25], [10.445, 6.156, 10.705], [1.544, 5.079, 7.186], [6.196, 0.616, 5.317], [1.123, 1.114, 11.041], [2.225, 3.518, 10.642], [10.09, 7.538, 9.959], [0.556, 6.672, 5.459], [9.336, 0.281, 9.631], [1.533, 5.946, 10.526], [10.387, 0.167, 5.585], [2.803, 8.039, 5.964], [2.924, 4.26, 6.955], [6.843, 3.286, 12.145], [10.269, 0.291, 7.195], [5.098, 2.606, 20.54], [8.554, 0.932, 21.028], [6.149, 4.349, 22.012], [7.591, 2.576, 19.322], [1.874, 6.095, 22.988], [5.068, 6.096, 20.637], [7.684, 4.295, 17.442], [1.508, 6.184, 19.367], [0.658, 6.179, 15.752], [2.033, 9.539, 19.186], [3.093, 0.859, 19.356], [8.612, 7.708, 21.007], [9.56, 0.846, 22.766], [7.516, 7.081, 16.952], [2.66, 9.588, 21.154], [6.148, 0.848, 22.019], [8.346, 2.596, 23.113], [3.204, 7.847, 22.95], [7.037, 6.101, 21.393], [3.049, 7.773, 19.356], [4.726, 6.566, 17.522], [1.875, 9.592, 22.992], [4.136, 7.843, 21.123], [7.038, 2.597, 21.394], [1.597, 2.309, 19.385], [8.344, 6.09, 23.109], [5.286, 4.033, 17.624], [5.125, 1.299, 16.993], [9.711, 2.74, 14.83], [7.004, 2.505, 15.702], [9.561, 4.347, 22.753], [0.53, 8.089, 19.498], [3.547, 0.522, 15.888], [3.2, 0.844, 22.939], [0.123, 2.588, 22.05], [3.079, 2.025, 12.579], [7.038, 9.598, 21.397], [8.594, 4.361, 20.934], [2.565, 6.071, 21.157], [8.343, 9.592, 23.119], [0.122, 6.094, 22.053], [0.122, 9.592, 22.061], [6.147, 7.848, 22.02], [0.835, 4.342, 23.826], [4.115, 4.363, 21.076], [4.162, 0.844, 21.119], [6.742, 0.384, 15.781], [9.3, 4.186, 18.892], [0.568, 2.679, 16.278], [3.272, 9.203, 14.902], [9.56, 7.847, 22.762], [9.013, 7.852, 18.999], [3.202, 4.348, 22.938], [9.664, 9.577, 17.908], [0.56, 0.556, 19.568], [1.832, 7.032, 14.441], [4.625, 7.0, 15.085], [2.295, 2.762, 17.518], [8.272, 4.078, 15.482], [5.105, 9.595, 20.564], [0.834, 0.847, 23.835], [8.962, 0.712, 19.019], [7.798, 9.532, 19.532], [1.97, 6.091, 17.349], [10.118, 2.338, 18.17], [1.874, 2.593, 22.986], [0.833, 7.841, 23.833], [9.926, 6.084, 18.726], [3.37, 4.539, 17.172], [7.34, 6.263, 19.355], [0.691, 4.174, 19.652], [2.622, 2.641, 21.133], [6.478, 2.582, 17.607], [4.951, 0.827, 14.437], [1.721, 4.271, 15.439], [4.137, 8.076, 16.468], [6.89, 7.851, 14.929], [6.954, 10.082, 13.869], [7.69, 0.937, 17.468], [2.69, 3.509, 13.813], [9.596, 5.449, 14.593], [0.54, 0.829, 13.568], [5.181, 5.454, 13.973], [5.602, 9.168, 16.259], [8.277, 9.433, 15.711], [6.464, 5.885, 17.766], [9.909, 4.375, 13.123], [0.921, 3.369, 13.062], [2.956, 9.58, 17.299], [10.052, 4.413, 16.793], [8.148, 3.71, 13.064], [2.182, 1.746, 15.053], [10.593, 0.304, 15.755], [4.14, 4.242, 14.985], [9.422, 0.922, 12.257]]}, "run_times": ["melt and quench of 2 cells with the learned potential PET-MAD, 64 runs (167 atoms): 2,597 to 5,814 s each on 4 vCPUs (AMD EPYC, Intel Xeon).", "r²SCAN relaxation in VASP, 128 runs (167 atoms): 1,083 to 16,173 s each on 16 vCPUs (AMD EPYC, Intel Xeon).", "HSE06 single point in VASP, 4 runs (167 atoms): 1,856 to 2,210 s each on 16 vCPUs (AMD EPYC, Intel Xeon)."]}